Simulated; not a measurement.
{"formula": "Zn2MnTeO6", "space_group": "C2/c", "property": "band gap", "method": {"name": "HSE06, without phonons or spin–orbit coupling, but for the values that name the coupling", "program": "dft", "known_error": "In our tests on eight chalcogenides of divalent manganese, HSE06 missed the measured gap by 0.3 eV on average, and was about 1 eV too narrow in the one oxide."}, "notes": ["That is with the moments along c, and is only an estimate, since a magnet's band edges may be other states in the two methods.", "Coordinates of k are in the reciprocal axes of the conventional cell.", "The remaining notes are on the crystal's structure and ground state.", "r²SCAN+U can choose the wrong magnetic order, or give one to a crystal that really has none."], "values": {"band_gap_eV": 1.88, "gap_type": "indirect", "valence_top_at": "zone-boundary point k = (1, 0, 0)", "conduction_bottom_at": "Γ", "least_direct_gap_eV": 2.02, "least_direct_gap_at": "Γ", "band_gap_with_spin_orbit_eV": 1.88, "sizes_of_the_largest_moments_within_atomic_spheres_μB": {"Mn": 4.21}}, "structure": {"cell": {"a": 9.602, "b": 9.184, "c": 5.418, "beta": 97.12}, "sites": [["Zn", "8f", 0.1822, 0.097, 0.2984], ["Mn", "4e", 0, 0.4146, 0.25], ["Te", "4e", 0, 0.768, 0.25], ["O", "8f", 0.1032, 0.2461, 0.0734], ["O", "8f", 0.1126, 0.3931, 0.6337], ["O", "8f", 0.1264, 0.0906, 0.6381]], "relaxed_in": "r²SCAN+U (U = 1.7 eV on Mn)", "starting_structure": "a calculated one from the Alexandria database"}, "ground_state": {"method": "r²SCAN+U", "program": "dft", "energy_above_hull_meV_per_atom": 13, "band_gap_eV": 0.87, "band_gap_with_spin_orbit_eV": 0.87, "magnetic_order": "antiferromagnetic"}, "notes_on_the_results": {"notes": ["Spin–orbit coupling doesn't change the gap in r²SCAN+U on this structure, and so is taken not to change HSE06's."]}, "run_times": {"this_property": ["HSE06 single point (20 atoms, 32 k-points, spin-polarised): 43 s on 16 vCPUs (AMD EPYC)."]}}